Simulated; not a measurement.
{"formula": "Ba3In2TeO9", "space_group": "P-3m1", "property": "band gap", "method": {"name": "HSE06, without phonons or spin–orbit coupling, but for the values that name the coupling", "program": "dft", "known_error": "In our tests on 31 oxides and halides of Zn, Cd, Ga, In, Ge, Sn or Sb, HSE06's gap was nearly always narrower than the measured one, by 0.55 eV on average."}, "notes": ["The change that spin–orbit coupling makes to the gap is from HSE06 made self-consistent with it."], "caution": "The crystal's structure or ground state is in some doubt; see the notes after the results.", "structure": {"cell": {"a": 5.902, "c": 7.222}, "sites": [["Ba", "1a", 0, 0, 0], ["Ba", "2d", "1/3", "2/3", 0.3149], ["In", "2d", "1/3", "2/3", 0.8348], ["Te", "1b", 0, 0, 0.5], ["O", "3e", 0.5, 0, 0], ["O", "6i", 0.1554, 0.8446, 0.6537]], "relaxed_in": "r²SCAN", "starting_structure": "a calculated one, made by putting other elements into a structure from the Materials Project or the Crystallography Open Database and relaxing it with the learned potential PET-OMat"}, "values": {"band_gap_eV": 1.8, "gap_type": "indirect", "valence_top_at": "A", "conduction_bottom_at": "Γ", "least_direct_gap_eV": 1.83, "least_direct_gap_at": "Γ", "band_gap_with_spin_orbit_eV": 1.77, "least_direct_gap_with_spin_orbit_eV": 1.8}, "ground_state": {"method": "r²SCAN", "program": "dft", "energy_above_hull_meV_per_atom": 9, "band_gap_eV": 0.92, "band_gap_with_spin_orbit_eV": 0.9, "magnetic_order": "none"}, "notes_on_the_results": {"notes": ["The remaining notes are on the crystal's structure and ground state.", "The crystal lies 9 meV per atom above another structure of this formula, one built by analogy with a form of Ba₃In₂WO₉, in space group Immm."]}, "run_times": {"this_property": ["HSE06 single point with band energies (15 atoms, 100 k-points, bands at 2 k-points): 37 s on 16 vCPUs (AMD EPYC).", "HSE06 single point (15 atoms, 18 k-points): 10 s on 16 vCPUs (AMD EPYC).", "HSE06+SOC single point (15 atoms, 18 k-points): 43 s on 16 vCPUs (AMD EPYC).", "Together these used 24 vCPU-minutes."]}}